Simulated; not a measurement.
{"formula": "Al2(CN2)3", "space_group": "R-3c", "property": "refractive index and optical absorption", "method": {"name": "r²SCAN by independent particles, moved to HSE06's gap, without excitons, local fields, phonons or spin–orbit coupling", "program": "dft", "known_error": "In our tests on 54 crystals with direct gaps over 1.2 eV, it missed the refractive index measured below the gap by 3% on average, while Abbe numbers were about a quarter too high, and absorption near the edge was often only half the measured."}, "notes": ["Local fields, which are strong in a molecule or a molecular ion, would lower the index most along its bonds, and can halve the birefringence.", "The remaining notes are on the crystal's structure and ground state.", "The gap in r²SCAN is typically 20 to 30% too narrow, by our tests."], "values": {"refractive_index_at_long_wavelengths": 1.96, "electronic_permittivity": 3.85, "refractive_index_at_589_nm": 2.01, "refractive_index_at_589_nm_by_polarisation": {"across c": 1.71, "along c": 2.5}, "birefringence_at_long_wavelengths": 0.737, "birefringence_at_589_nm": 0.796, "abbe_number": 31, "onset_of_direct_absorption_at_1_per_μm_eV": 4.74, "onset_above_band_gap_eV": 0.56, "onset_of_direct_absorption_at_10_per_μm_eV": 5.36, "direct_absorption_at_589_nm_per_μm": 0, "efficiency_of_an_ideal_solar_cell_0.5_μm_thick_by_direct_absorption_percent": 0.0}, "structure": {"cell": {"a": 5.429, "c": 27.472}, "sites": [["Al", "12c", 0, 0, 0.1652], ["C", "18e", 0.3137, 0, 0.25], ["N", "36f", 0.001, 0.3874, 0.54]], "relaxed_in": "r²SCAN", "starting_structure": "a calculated one from the Alexandria database"}, "ground_state": {"method": "r²SCAN", "program": "dft", "energy_above_hull_meV_per_atom": 70, "magnetic_order": "none"}, "notes_on_the_results": {"notes": ["Every transition is moved up by 0.77 eV, which makes the least direct gap 4.21 eV, as in HSE06. The band gap in HSE06 is 4.18 eV, and without phonons nothing is absorbed between the two.", "The transition across r²SCAN's least direct gap, at Γ, is forbidden or nearly so: its Kane energy 2|p|²/m is under 0.01 eV. The first transition at that point whose mean Kane energy is 1 eV or more lies 2.27 eV higher.", "Direct absorption that is under 1 per μm, but can still matter in a thick piece, begins at the least direct gap of 4.21 eV.", "Some polarisation reaches 1 per μm at 4.44 eV, and at 4.96 eV all of them do, a spread of 0.52 eV. By axis, it is first reached at 4.44 eV across c and 4.96 eV along c.", "Up to 11 eV, the mean ε₂, smoothed, has a peak of 9.0 at 8.3 eV.", "The onsets share the error of HSE06's gap. In our tests on crystals other than halides to which it gave 4 to 6 eV, HSE06 missed 14 measured band gaps by 0.4 eV on average, nearly always too narrow, and 28 edges of absorption by as much, either way."]}, "run_times": {"this_property": ["HSE06 single point with band energies (22 atoms, 25 k-points, bands at 4 k-points): 13 s on 16 vCPUs (AMD EPYC).", "r²SCAN single point with independent-particle optics, 2 runs (22 atoms, 75 k-points): 8 s (1 k-point for the optics, 32 empty bands) and 3.1 min (56 empty bands) on 4 vCPUs (AMD EPYC).", "Together these used 17 vCPU-minutes."]}}